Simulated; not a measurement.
{"material": "amorphous SiO₂/largely crystalline HfO₂ with an oxide layer of 50% Nd and 50% W", "family": "dipole layers between amorphous silica and largely crystalline hafnia", "design": {"dopant": "W", "codopant": "Nd", "share": 50}, "added_cations_1e14_per_cm2": {"Nd": 3.63, "W": 3.63}, "method": "Learned potentials made this structure. NEP89 quenched the two films, and PET-MAD relaxed them, and then, with every mass set to 25 u, melted the middle of the stack at 5000 K, held it at 3200 K for 4.5 ps, cooled it to 1400 K in 9 ps and then to 100 K, and relaxed it. r²SCAN in our DFT code at 500 eV (PAW, Γ point, dipole correction) then relaxed it for up to 12 steps, towards 0.12 eV/Å. Atoms tagged 0 stayed where the potentials put them, and those tagged 2 moved as one body. The undoped stacks' and crystalline oxides' values were calculated beforehand in our DFT code, with the same PAW files. A threshold shift is the vacuum step of a blank, which is the same stack with a layer of HfO₂, less this stack's. The learned potential is poor for open 4f shells, so it melted La in place of Nd, and only the DFT relaxation tells the two apart. There Nd is trivalent, with its 4f electrons held in the core, so their levels are left out of the gap.", "check_against_measurements": "This method missed its check: for six elements, differences between mean shifts were 0.32 V off, where 0.25 was allowed and predicting no change gives 0.44. That supports a large change's direction, and not its size. The other quantities are unchecked. No measured shift was compared for Nd. No measured shift was compared for W.", "limits": "There is no silicon channel, gate metal or fixed charge, and the layer was put at the interface by hand. The potentials have no explicit long-range electrostatics. PET-MAD's energies favour large dipoles more than r²SCAN's do, so it probably exaggerates differences between layers. The slab's free faces can set its gap. The melt's height is fixed by an assumed volume for each oxide, which the added thickness mostly repeats.", "note": "This is one small glass. Its step scatters from glass to glass by 0.6 to 1.2 V, depending on the layer, so only the mean of many is a prediction. A state's shares are as our DFT code divides it among the atoms, and another division would give other shares.", "caution": "Some of these results are doubtful; see the notes after them.", "zero_of_the_shifts": "The blank only adds HfO₂ to HfO₂, which should shift nothing, yet its vacuum step lies 0.26 ± 0.05 V from that of the stack with no layer, for an unknown cause. So the zero of these shifts is unsure by about that much, and those from the blank were mostly more negative than the measured ones.", "threshold_shift_of_all_cells_V": {"mean": -0.322, "standard_error": 0.081, "cells": 128, "mean_from_the_stack_with_no_layer": -0.058}, "r2SCAN": {"vacuum_step_hafnia_less_silica_eV": -1.31, "slab_gap_eV": 3.757, "highest_filled_state_shares": {"Si": 0.0, "O": 0.95, "Hf": 0.04, "W": 0.0, "Nd": 0.0}, "lowest_empty_state_shares": {"Si": 0.0, "O": 0.42, "Hf": 0.03, "W": 0.5, "Nd": 0.05}, "threshold_shift_V": -0.062, "largest_force_left_eV_per_angstrom": 0.082, "dopants": {"Nd": {"effective_coordination_number": 5.58, "oxygen_bond_angstrom": 2.384, "share_of_its_oxygens_on_Si": 0.17, "share_of_its_oxygens_on_Hf": 0.57}, "W": {"effective_coordination_number": 4.11, "oxygen_bond_angstrom": 1.808, "share_of_its_oxygens_on_Si": 0.06, "share_of_its_oxygens_on_Hf": 0.47}}, "Si_O_Si_bridges": 46, "oxygens_on_one_Si": 4, "O_O_bonds": 0}, "structure_from_the_learned_potentials": {"cell_angstrom": [10.5, 10.5, 30.0], "elements": "Si Si Si O Si O Si O O O O Si Si Si Si O O Si O Si Si O O Si O Si O O Si O O Si O Si O Si Si O Si Si Si O O O O O O O O Si O O O O Si O O O O O O O O O O O O O O O O O O Hf Hf O O O O O O O O O Hf O O O O O O O O Hf O O O Hf O Hf O O Hf O Hf Hf Hf O O O Hf O O Hf Hf O O Hf O O Hf Hf O O O Hf Hf O O Hf Hf O Hf O O O O Hf Hf O O Hf O O O W O O O O O O O O W O O O W O W O O O O Nd Nd Nd O Nd", "tags": "10111100011101110101110110100110100001000111000001010100100100000101011121111211211122212221211122121122112222222211222211212111121121211212122111111111111111111111111111", "positions_angstrom": [[2.775, 6.721, 11.298], [4.583, 10.281, 6.136], [5.534, 6.134, 11.031], [0.445, 0.161, 11.5], [8.009, 9.095, 13.404], [8.219, 3.847, 10.105], [7.96, 3.932, 8.522], [3.571, 0.845, 5.378], [2.392, 4.998, 7.64], [2.01, 2.538, 12.056], [5.837, 6.936, 9.67], [8.327, 6.395, 11.907], [2.43, 1.911, 5.895], [3.125, 1.405, 11.565], [4.434, 3.332, 10.258], [2.972, 0.91, 9.97], [4.439, 0.126, 7.739], [1.773, 3.925, 11.235], [9.932, 1.533, 7.394], [9.309, 3.727, 11.288], [9.385, 0.73, 11.384], [4.297, 6.798, 11.914], [4.771, 2.489, 8.917], [0.762, 9.065, 11.607], [5.316, 4.607, 10.595], [3.667, 1.329, 8.541], [3.095, 6.568, 9.732], [2.744, 3.464, 5.467], [8.448, 7.494, 6.693], [5.239, 0.242, 15.009], [3.232, 0.162, 12.534], [3.612, 7.319, 6.423], [2.897, 3.853, 10.071], [7.721, 10.218, 5.955], [0.664, 5.128, 5.774], [2.115, 6.365, 8.472], [6.062, 6.389, 8.162], [9.239, 2.25, 11.965], [2.249, 4.91, 6.015], [8.604, 1.15, 8.248], [9.87, 1.815, 5.791], [0.283, 3.894, 10.648], [10.454, 8.522, 10.331], [8.607, 7.637, 12.872], [9.361, 3.34, 5.453], [0.924, 1.578, 5.326], [7.606, 2.42, 8.063], [9.434, 7.773, 7.971], [8.337, 8.736, 5.652], [9.906, 7.305, 9.427], [4.711, 6.505, 7.301], [4.505, 2.306, 11.514], [7.852, 10.403, 7.567], [8.49, 10.235, 12.299], [9.651, 4.77, 6.197], [9.295, 4.494, 7.769], [0.649, 6.316, 9.144], [6.132, 10.405, 5.609], [3.072, 6.178, 5.367], [9.031, 4.982, 12.273], [4.128, 8.732, 5.837], [7.008, 7.414, 7.387], [8.808, 6.131, 5.862], [6.715, 4.896, 8.151], [2.352, 7.602, 7.433], [2.196, 8.225, 11.589], [8.712, 0.802, 5.211], [4.347, 4.544, 16.826], [2.51, 1.845, 7.522], [8.951, 0.802, 9.804], [6.742, 6.171, 12.046], [8.73, 6.668, 10.334], [8.722, 1.673, 24.715], [3.232, 6.88, 20.598], [8.447, 10.394, 20.723], [9.945, 4.445, 14.598], [4.598, 8.75, 21.101], [8.692, 3.424, 22.761], [4.545, 5.137, 21.034], [6.414, 8.944, 13.379], [1.038, 8.659, 24.789], [9.862, 5.306, 21.062], [9.978, 3.389, 19.371], [4.562, 7.118, 19.111], [4.846, 5.161, 23.245], [8.726, 8.666, 24.725], [8.689, 10.412, 22.769], [2.044, 5.092, 20.763], [5.966, 3.415, 22.949], [3.476, 1.666, 24.727], [8.695, 6.923, 22.76], [9.752, 10.415, 19.129], [0.722, 6.918, 22.96], [3.297, 3.475, 20.653], [2.091, 8.698, 20.833], [4.608, 1.608, 21.116], [3.478, 8.656, 24.715], [7.436, 6.914, 24.342], [2.104, 1.735, 20.674], [10.102, 5.17, 23.247], [7.225, 3.161, 18.988], [0.343, 1.486, 17.381], [7.431, 3.419, 24.342], [3.443, 6.895, 22.767], [8.414, 6.927, 20.623], [3.238, 10.421, 20.619], [10.102, 8.664, 23.258], [3.437, 10.418, 22.771], [3.438, 3.406, 22.762], [3.476, 5.152, 24.721], [10.103, 1.667, 23.254], [1.035, 1.667, 24.784], [1.033, 5.167, 24.779], [7.434, 10.416, 24.349], [1.706, 0.129, 16.851], [9.744, 7.023, 19.028], [0.714, 3.417, 22.963], [2.187, 10.413, 24.359], [6.287, 8.662, 24.773], [0.716, 10.414, 22.976], [8.405, 3.439, 20.65], [5.946, 1.644, 19.469], [6.281, 5.166, 24.771], [1.764, 6.93, 19.08], [8.723, 5.174, 24.712], [0.535, 5.262, 19.353], [5.866, 8.687, 19.432], [0.316, 8.637, 13.111], [7.325, 1.655, 20.997], [2.186, 6.909, 24.352], [0.638, 8.628, 19.39], [7.196, 7.217, 18.833], [4.846, 1.666, 23.251], [7.279, 8.646, 20.938], [6.284, 1.672, 24.774], [9.845, 1.55, 21.131], [7.37, 5.2, 20.617], [4.854, 8.66, 23.249], [0.503, 1.638, 19.442], [5.961, 10.416, 22.965], [1.828, 10.367, 18.96], [2.186, 3.413, 24.35], [5.968, 6.911, 22.951], [4.601, 10.404, 19.038], [10.119, 7.088, 15.371], [0.674, 8.462, 14.916], [2.009, 3.636, 18.695], [2.269, 7.784, 14.784], [7.187, 10.429, 19.098], [3.395, 1.525, 16.895], [1.081, 10.314, 15.002], [10.456, 4.992, 17.345], [1.981, 3.652, 15.905], [1.992, 5.434, 11.908], [9.256, 4.391, 16.143], [0.409, 8.958, 17.024], [9.872, 8.666, 21.063], [6.05, 1.391, 17.316], [5.013, 10.482, 16.711], [7.818, 5.516, 16.397], [3.086, 3.359, 17.166], [6.171, 9.121, 17.093], [8.584, 2.735, 16.311], [3.447, 9.508, 16.623], [4.488, 3.116, 19.038], [5.912, 5.138, 18.669], [4.22, 9.02, 13.603], [8.547, 0.657, 16.988], [8.6, 9.398, 14.936], [8.469, 7.671, 16.877]]}, "structure_after_r2SCAN": {"cell_angstrom": [10.5, 10.5, 30.0], "elements": "Si Si Si O Si O Si O O O O Si Si Si Si O O Si O Si Si O O Si O Si O O Si O O Si O Si O Si Si O Si Si Si O O O O O O O O Si O O O O Si O O O O O O O O O O O O O O O O O O Hf Hf O O O O O O O O O Hf O O O O O O O O Hf O O O Hf O Hf O O Hf O Hf Hf Hf O O O Hf O O Hf Hf O O Hf O O Hf Hf O O O Hf Hf O O Hf Hf O Hf O O O O Hf Hf O O Hf O O O W O O O O O O O O W O O O W O W O O O O Nd Nd Nd O Nd", "tags": "10111100011101110101110110100110100001000111000001010100100100000101011121111211211122212221211122121122112222222211222211212111121121211212122111111111111111111111111111", "positions_angstrom": [[2.841, 6.751, 11.264], [4.583, 10.281, 6.136], [5.584, 6.152, 11.033], [0.537, 0.187, 11.43], [8.206, 9.033, 13.355], [8.269, 3.824, 10.092], [7.96, 3.932, 8.522], [3.571, 0.845, 5.378], [2.392, 4.998, 7.64], [2.091, 2.547, 12.1], [5.875, 6.95, 9.666], [8.383, 6.352, 11.92], [2.43, 1.911, 5.895], [3.192, 1.412, 11.57], [4.458, 3.348, 10.256], [2.994, 0.915, 9.975], [4.439, 0.126, 7.739], [1.826, 3.943, 11.297], [9.932, 1.533, 7.394], [9.337, 3.692, 11.299], [9.466, 0.708, 11.339], [4.359, 6.86, 11.891], [4.771, 2.489, 8.917], [0.861, 9.092, 11.509], [5.346, 4.624, 10.605], [3.667, 1.329, 8.541], [3.141, 6.521, 9.7], [2.744, 3.464, 5.467], [8.448, 7.494, 6.693], [5.789, 0.38, 14.61], [3.37, 0.158, 12.508], [3.612, 7.319, 6.423], [2.916, 3.853, 10.096], [7.721, 10.218, 5.955], [0.664, 5.128, 5.774], [2.115, 6.365, 8.472], [6.062, 6.389, 8.162], [9.28, 2.204, 11.949], [2.249, 4.91, 6.015], [8.604, 1.15, 8.248], [9.87, 1.815, 5.791], [0.326, 3.917, 10.727], [10.461, 8.56, 10.288], [8.793, 7.543, 12.907], [9.361, 3.34, 5.453], [0.924, 1.578, 5.326], [7.606, 2.42, 8.063], [9.434, 7.773, 7.971], [8.337, 8.736, 5.652], [9.922, 7.315, 9.426], [4.711, 6.505, 7.301], [4.566, 2.318, 11.499], [7.852, 10.403, 7.567], [8.606, 10.163, 12.232], [9.651, 4.77, 6.197], [9.295, 4.494, 7.769], [0.662, 6.324, 9.155], [6.132, 10.405, 5.609], [3.072, 6.178, 5.367], [8.958, 4.896, 12.307], [4.128, 8.732, 5.837], [7.008, 7.414, 7.387], [8.808, 6.131, 5.862], [6.715, 4.896, 8.151], [2.352, 7.602, 7.433], [2.286, 8.275, 11.413], [8.712, 0.802, 5.211], [4.935, 4.665, 16.514], [2.51, 1.845, 7.522], [8.981, 0.786, 9.782], [6.791, 6.219, 12.046], [8.79, 6.634, 10.354], [9.26, 1.733, 24.284], [3.706, 6.952, 20.174], [8.972, 10.442, 20.294], [10.622, 4.468, 14.152], [5.121, 8.84, 20.674], [9.23, 3.484, 22.329], [5.078, 5.187, 20.572], [6.638, 8.786, 13.414], [1.575, 8.719, 24.357], [10.392, 5.384, 20.621], [10.516, 3.43, 18.981], [5.028, 7.199, 18.704], [5.384, 5.221, 22.814], [9.264, 8.726, 24.293], [9.227, 10.472, 22.337], [2.556, 5.146, 20.335], [6.504, 3.475, 22.517], [4.014, 1.726, 24.296], [9.233, 6.983, 22.328], [10.249, 10.48, 18.668], [1.26, 6.978, 22.528], [3.795, 3.527, 20.23], [2.608, 8.764, 20.383], [5.141, 1.652, 20.69], [4.016, 8.716, 24.284], [7.974, 6.974, 23.91], [2.625, 1.8, 20.237], [10.64, 5.23, 22.815], [7.728, 3.255, 18.6], [0.876, 1.552, 16.955], [7.968, 3.479, 23.91], [3.981, 6.955, 22.336], [8.934, 6.985, 20.199], [3.76, 10.486, 20.184], [10.64, 8.724, 22.826], [3.974, 10.478, 22.339], [3.975, 3.466, 22.33], [4.014, 5.212, 24.29], [10.641, 1.727, 22.822], [1.573, 1.727, 24.352], [1.571, 5.227, 24.348], [7.972, 10.476, 23.918], [2.242, 0.218, 16.431], [10.213, 7.083, 18.549], [1.252, 3.477, 22.531], [2.725, 10.473, 23.927], [6.825, 8.722, 24.341], [1.253, 10.474, 22.544], [8.934, 3.501, 20.233], [6.487, 1.708, 19.057], [6.819, 5.226, 24.339], [2.254, 6.979, 18.659], [9.261, 5.234, 24.28], [1.04, 5.316, 18.896], [6.36, 8.75, 19.015], [0.466, 8.607, 13.003], [7.861, 1.708, 20.579], [2.724, 6.969, 23.92], [1.138, 8.676, 18.927], [7.635, 7.214, 18.461], [5.383, 1.726, 22.819], [7.795, 8.703, 20.509], [6.821, 1.732, 24.343], [10.386, 1.573, 20.706], [7.897, 5.257, 20.267], [5.392, 8.72, 22.817], [1.019, 1.68, 19.012], [6.499, 10.476, 22.533], [2.353, 10.432, 18.525], [2.724, 3.473, 23.918], [6.506, 6.971, 22.519], [5.099, 10.473, 18.579], [10.546, 7.044, 15.221], [1.085, 8.41, 14.734], [2.56, 3.736, 18.244], [2.648, 7.696, 14.44], [7.697, 10.483, 18.684], [3.954, 1.58, 16.508], [1.446, 10.283, 14.686], [10.976, 4.939, 16.929], [2.64, 3.733, 15.449], [2.068, 5.477, 11.912], [9.816, 4.433, 15.652], [1.017, 8.97, 16.718], [10.394, 8.722, 20.619], [6.64, 1.458, 16.903], [5.538, 10.602, 16.297], [8.315, 5.5, 15.879], [3.679, 3.451, 16.763], [6.622, 9.17, 16.717], [9.184, 2.766, 15.825], [3.963, 9.592, 15.996], [5.002, 3.153, 18.631], [6.348, 5.188, 18.455], [4.456, 9.058, 13.53], [9.065, 0.705, 16.586], [8.878, 9.424, 14.844], [8.713, 7.605, 16.48]]}, "notes_on_the_results": {"known_limit": "Where our DFT code holds a lanthanide's 4f shell in the core, it uses pslibrary's PAW files with an added f projector. That projector was set by agreement with VASP, so a repeat in VASP isn't wholly independent. "}, "run_times": ["melt and quench of 2 cells with the learned potential PET-MAD, 64 runs (170 atoms): 2,180 to 5,684 s each on 4 vCPUs (AMD EPYC, Intel Xeon).", "r²SCAN relaxation in our DFT code, 128 runs (170 atoms): 143 to 1,262 s each on 16 vCPUs (AMD EPYC, Intel Xeon).", "HSE06 single point in our DFT code, 4 runs (170 atoms): 430 to 771 s each on 16 vCPUs (AMD EPYC, Intel Xeon)."]}